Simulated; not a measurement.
{"formula": "MgVO2", "space_group": "Fd-3m", "property": "refractive index and optical absorption", "method": {"name": "r²SCAN+U by independent particles, moved to HSE06's gap, without excitons, local fields, phonons or spin–orbit coupling", "program": "dft", "known_error": "We have no test on magnets, and in our tests on 54 other crystals with direct gaps over 1.2 eV, it missed the refractive index measured below the gap by 3% on average."}, "notes": ["In a magnet one shift for all transitions is crude, and those within an ion's own shell, which colour many such crystals, are missing. Its magnetic order, with its orbitals, has less symmetry than the given structure, and so adds to any difference between polarisations. Domains, or warmth, would average that part out.", "The onsets share the error of HSE06's gap. In our tests on seven magnetic oxides of Ti or V, HSE06's gap was 0.9 to 2.2 eV wider than the measured one.", "The remaining notes are on the crystal's structure and ground state.", "In our tests on oxides, the gap in r²SCAN with a U missed measured ones by 0.5 eV on average, and was about as often too wide as too narrow.", "r²SCAN+U can choose the wrong magnetic order, or give one to a crystal that really has none."], "caution": "Some of these results are doubtful; see the notes after them.", "values": {"refractive_index_at_long_wavelengths": 1.99, "electronic_permittivity": 3.98, "refractive_index_at_589_nm": 2.04, "abbe_number": 27, "onset_of_direct_absorption_at_1_per_μm_eV": 3.92, "onset_above_band_gap_eV": 0.89, "onset_of_direct_absorption_at_10_per_μm_eV": 4.23, "direct_absorption_at_589_nm_per_μm": 0, "efficiency_of_an_ideal_solar_cell_0.5_μm_thick_by_direct_absorption_percent": 0.2}, "structure": {"origin_choice": 2, "cell": {"a": 8.526}, "sites": [["Mg", "16c", 0, 0, 0], ["V", "16d", 0.5, 0.5, 0.5], ["O", "32e", 0.2459, 0.2459, 0.2459]], "relaxed_in": "r²SCAN+U (U = 1 eV on V)", "starting_structure": "a calculated one from the Open Quantum Materials Database"}, "ground_state": {"method": "r²SCAN+U", "program": "dft", "energy_above_hull_meV_per_atom": 3, "magnetic_order": "antiferromagnetic"}, "notes_on_the_results": {"notes": ["Every transition is moved up by 0.70 eV, which makes the least direct gap 3.05 eV, as in HSE06. The band gap in HSE06 is 3.03 eV, and without phonons nothing is absorbed between the two.", "The transition across r²SCAN+U's least direct gap is forbidden or nearly so: its Kane energy 2|p|²/m is under 0.01 eV. No transition at that point up to 3.0 eV higher has a mean Kane energy of 1 eV.", "Direct absorption that is under 1 per μm, but can still matter in a thick piece, begins at the least direct gap of 3.05 eV.", "Some polarisation reaches 1 per μm at 3.86 eV, and at 4.00 eV all of them do, a spread of 0.14 eV.", "Up to 10 eV, the mean ε₂, smoothed, has peaks of 1.7 at 4.4 eV, 3.5 at 5.3 eV and 6.5 at 9.1 eV.", "Sunlight (AM1.5G) offers 1.7 mA/cm² above the band gap of 3.03 eV, of which a film 500 nm thick on a mirror, with no reflection at its front, absorbs 0.1. With only the radiative loss of a perfect absorber with that gap, a film's efficiency would be 0.2%.", "The order of its spins splits polarisations that the given structure makes alike, so the spread of the onsets is unsure, and the birefringence may owe something to that order.", "The remaining notes are on the crystal's structure and ground state.", "The lowest calculated mixture of competing phases rests on the fitted energy of V, with which that metal's compounds are usually off by 0.1 eV for each of its atoms, and seldom by over 0.3. Alloys and other metal-rich compounds of V are left out in r²SCAN+U, and one of them might lower the mixture.", "In its magnetic order, a distortion shifts atoms by up to 0.03 Å, which is averaged out in the structure that is given."]}, "run_times": {"this_property": ["HSE06 single point (32 atoms, 32 k-points, spin-polarised): 70 s on 16 vCPUs (AMD EPYC).", "r²SCAN+U single point with independent-particle optics, 2 runs (32 atoms, 108 k-points, spin-polarised): 57 s (1 k-point for the optics, 82 empty bands) and 16 min (117 empty bands) on 16 vCPUs (AMD EPYC).", "Together these used 4.7 vCPU-hours."]}}